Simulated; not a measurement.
{"formula": "RbPuO3(SeO3)", "space_group": "P1", "property": "electric field gradients and quadrupole couplings", "method": {"name": "r²SCAN+U (U = 1 eV on Pu)", "program": "dft", "known_error": "In our tests on 74 crystals, none a known magnet or with a U, 83 quadrupole couplings lay typically 10% from the measured ones, but small ones can be far off, and in four salts with nearly degenerate d orbitals Fe's Mössbauer splittings were mostly 1.6 to 3 times too large."}, "notes": ["The gradients are for atoms at rest. Vzz is the tensor's principal value of largest size. A coupling is the size of eQVzz/h, for the isotope's tabulated quadrupole moment Q (Stone, IAEA, INDC(NDS)-0833, 2021). A site's number counts its element's sites in the structure's order.", "Spin–orbit coupling is left out, which can move the gradients at and beside Pu. In our tests it moved some heavy elements' by next to nothing, and Bi's in Bi₂Se₃ by over half.", "The gradients are those of the magnetic state, whose order, uneven filling of the orbitals or slight distortion can give a site a gradient or an asymmetry that the structure's symmetry forbids. Where it makes a site's atoms differ, the largest is given. An NQR line leaves out the hyperfine field of that order, which would split it.", "The remaining notes are on the crystal's structure and ground state.", "With spin–orbit coupling a gap in r²SCAN+U is usually too narrow, so it needn't be nearer the real one than the gap without.", "r²SCAN+U can choose the wrong magnetic order, or give one to a crystal that really has none."], "caution": "The crystal's structure or ground state is in some doubt; see the notes after the results.", "structure": {"cell": {"a": 5.86, "b": 5.634, "c": 6.185, "alpha": 88.97, "beta": 60.08, "gamma": 89.7}, "sites": [["Rb", "1a", 0, 0, 0], ["Pu", "1a", 0.6585, 0.5231, 0.6698], ["Se", "1a", 0.2599, 0.5391, 0.4184], ["O", "1a", 0.0252, 0.7143, 0.3925], ["O", "1a", 0.034, 0.3621, 0.6564], ["O", "1a", 0.366, 0.719, 0.5688], ["O", "1a", 0.4039, 0.3304, 0.9178], ["O", "1a", 0.6208, 0.7394, 0.8917], ["O", "1a", 0.7059, 0.3234, 0.4312]], "relaxed_in": "r²SCAN+U (U = 1 eV on Pu)", "starting_structure": "a calculated one from the Alexandria database"}, "values": {"sites": {"Rb": {"Vzz_1e21_V_per_m2": 2.39, "asymmetry": 0.52, "Vzz_axis": "at 56° to its shortest bond (to O)", "isotope": "87Rb", "quadrupole_coupling_size_MHz": 7.72, "highest_NQR_line_MHz": 4.03}, "Pu": {"Vzz_1e21_V_per_m2": null}, "Se": {"Vzz_1e21_V_per_m2": -33.2, "asymmetry": 0.23}, "O1": {"Vzz_1e21_V_per_m2": 12.9, "asymmetry": 0.73, "isotope": "17O", "quadrupole_coupling_size_MHz": 7.97, "highest_NQR_line_MHz": 2.21}, "O2": {"Vzz_1e21_V_per_m2": 13.8, "asymmetry": 0.34, "isotope": "17O", "quadrupole_coupling_size_MHz": 8.56, "highest_NQR_line_MHz": 2.51}, "O3": {"Vzz_1e21_V_per_m2": 12.3, "asymmetry": 0.35, "isotope": "17O", "quadrupole_coupling_size_MHz": 7.64, "highest_NQR_line_MHz": 2.24}, "O4": {"Vzz_1e21_V_per_m2": 5.25, "asymmetry": 0.26, "isotope": "17O", "quadrupole_coupling_size_MHz": 3.25, "highest_NQR_line_MHz": 0.961}, "O5": {"Vzz_1e21_V_per_m2": 4.98, "asymmetry": 0.19, "isotope": "17O", "quadrupole_coupling_size_MHz": 3.08, "highest_NQR_line_MHz": 0.919}, "O6": {"Vzz_1e21_V_per_m2": 4.42, "asymmetry": 0.36, "isotope": "17O", "quadrupole_coupling_size_MHz": 2.74, "highest_NQR_line_MHz": 0.802}}}, "ground_state": {"method": "r²SCAN+U", "program": "dft", "energy_above_hull_meV_per_atom": 205, "magnetic_order": "ferromagnetic", "kind_of_order_is_decided_in_this_method": false}, "notes_on_the_results": {"notes": ["In 10²¹ V/m², Vzz comes out as +106 (asymmetry 0.62) at Pu. That isn't given as a value, since the f shell may be partly filled, and this calculation can't be relied on for which of its orbitals are filled.", "The remaining notes are on the crystal's structure and ground state.", "The ground state's moments on plutonium are the spins alone, without the orbital moments that spin–orbit coupling brings. The real moments on plutonium, and their order, may be quite different, or they may vanish.", "The magnetic order is undecided, since the lowest states are too close to rank with confidence.", "The gap depends on the order: in r²SCAN+U and on the same k-points, another state, with opposed spins and no net moment, has a gap that is 0.06 eV wider.", "The electrons with a U may settle in several states, and this is the lowest that a search found in this cell."]}, "run_times": {"this_property": ["r²SCAN+U single point with electric field gradients (9 atoms, 240 k-points, spin-polarised): 39 s on 16 vCPUs (Intel Xeon)."]}}